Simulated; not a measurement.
{"formula": "Y3AgGa12", "space_group": "P4/mmm", "property": "electric field gradients and quadrupole couplings", "method": {"name": "r²SCAN", "program": "dft", "known_error": "In our tests on 74 crystals, 83 quadrupole couplings of various elements lay typically 10% from the measured ones, and within 25% four times in five, though small ones can be far off."}, "notes": ["The gradients are for atoms at rest. Vzz is the tensor's principal value of largest size. A coupling is the size of eQVzz/h, for the isotope's tabulated quadrupole moment Q (Stone, IAEA, INDC(NDS)-0833, 2021). A site's number counts its element's sites in the structure's order."], "caution": "Some of these results are doubtful; see the notes after them.", "structure": {"cell": {"a": 4.194, "c": 17.123}, "sites": [["Y", "1a", 0, 0, 0], ["Y", "2g", 0, 0, 0.2576], ["Ag", "1b", 0, 0, 0.5], ["Ga", "1c", 0.5, 0.5, 0], ["Ga", "1d", 0.5, 0.5, 0.5], ["Ga", "2h", 0.5, 0.5, 0.2367], ["Ga", "4i", 0, 0.5, 0.1275], ["Ga", "4i", 0, 0.5, 0.3881]], "relaxed_in": "r²SCAN", "starting_structure": "a calculated one from the Alexandria database"}, "values": {"sites": {"Y1": {"Vzz_1e21_V_per_m2": 0.5, "asymmetry": 0.0}, "Y2": {"Vzz_1e21_V_per_m2": 1.28, "asymmetry": 0.0}, "Ag": {"Vzz_1e21_V_per_m2": 0.99, "asymmetry": 0.0}, "Ga1": {"Vzz_1e21_V_per_m2": 8.1, "asymmetry": 0.0, "Vzz_axis": "along c", "isotope": "69Ga", "quadrupole_coupling_size_MHz": 33.5, "highest_NQR_line_MHz": 16.8}, "Ga2": {"Vzz_1e21_V_per_m2": -3.4, "asymmetry": 0.0, "Vzz_axis": "along c", "isotope": "69Ga", "quadrupole_coupling_size_MHz": 14.1, "highest_NQR_line_MHz": 7.04}, "Ga3": {"Vzz_1e21_V_per_m2": 7.27, "asymmetry": 0.0, "Vzz_axis": "along c", "isotope": "69Ga", "quadrupole_coupling_size_MHz": 30.1, "highest_NQR_line_MHz": 15.0}, "Ga4": {"Vzz_1e21_V_per_m2": 5.59, "asymmetry": 0.49, "Vzz_axis": "at right angles to c", "isotope": "69Ga", "quadrupole_coupling_size_MHz": 23.1, "highest_NQR_line_MHz": 12.0}, "Ga5": {"Vzz_1e21_V_per_m2": 2.95, "asymmetry": 0.44, "Vzz_axis": "at right angles to c", "isotope": "69Ga", "quadrupole_coupling_size_MHz": 12.2, "highest_NQR_line_MHz": 6.3}}}, "ground_state": {"method": "r²SCAN", "program": "dft", "energy_above_hull_meV_per_atom": 85, "magnetic_order": "none"}, "notes_on_the_results": {"notes": ["By Löwdin's projections, Ga1's p orbital along the axis of Vzz holds 0.52 electrons, and the two across it 0.71 each on average; Ga3's p orbital along the axis of Vzz holds 0.57 electrons, and the two across it 0.72 each on average; Ga4's p orbital along the axis of Vzz holds 0.59 electrons, and the two across it 0.73 each on average. These counts move charge from anions to cations, so they compare only between sites with like neighbours, and to about 0.03 electron. In our tests an imbalance of under 0.2 electron followed the gradient poorly.", "At Y1, Y2 and Ag, a coarser mesh of k-points may change the gradient by up to a quarter, or by 0.04 × 10²¹ V/m² where it is small."]}, "run_times": {"this_property": ["r²SCAN single point with electric field gradients (16 atoms, 676 k-points): 17 s on 16 vCPUs (AMD EPYC).", "r²SCAN single point with electric field gradients (16 atoms, 288 k-points): 63 s on 4 vCPUs (Intel Xeon).", "r²SCAN single point (16 atoms, 726 k-points): 21 s on 16 vCPUs (AMD EPYC).", "Together these used 14 vCPU-minutes."]}}